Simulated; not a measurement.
{"subject": "Diffusion of one In adatom on Ru(0001), with a full layer of H in fcc hollows", "series": ["Adatoms on Ru(0001), with a full layer of H in fcc hollows, in which the adatom changes"], "substrate": "The cell has Ru₆₄H₁₆ and one adatom, in 10.79 × 10.79 Å at 120°, and is 22.9 Å high. The slab was cut from the bulk crystal, with 4 atomic layers. The lowest 2 are held at the bulk's places. Its lattice constants are r²SCAN+rVV10's. The clean slab was relaxed in each semilocal method, also from one random shake, which found nothing lower by over 0.02 eV.", "method": {"r²SCAN+rVV10": "Plane-wave PAW in the DFT code, with a cutoff of 510 eV (the middle of a smooth one), 3 × 3 k-points centred on Γ, Gaussian smearing of 0.15 eV extrapolated to zero, and a dipole correction. Sites and saddles were run without spin, unless a test of each found a lower magnetic state. Each site and saddle is converged to 0.03 eV/Å on DFT's own forces, and each saddle's DFT curvature along its path is negative or nearly zero, unless a doubt says otherwise. Forces had an SCF tolerance of 1e-6 eV an atom, which is looser than the default. Each energy had the default, and the program's search for lower electronic states.", "rev-vdW-DF2": "Converged in the same way in the same cell, with a cutoff of 510 eV. Its points began at r²SCAN+rVV10's, and it had no search of its own for other sites or paths.", "RPBE": "Converged in the same way in the same cell, with a cutoff of 510 eV. Its points began at r²SCAN+rVV10's, and it had no search of its own for other sites or paths.", "search": "The learned potential PET-MAD-S v1.6.0, corrected to this case's 12 r²SCAN+rVV10 points, proposed the structures. From 6 unlike places it found 2 sites and traced 2 paths between sites. Exchange with the surface's atoms isn't covered. Every energy here is DFT's, but which sites a saddle joins, and the stability of each point in other directions, rest on that corrected potential. Two uncorrected potentials also relaxed starts on and between the surface's caps. DFT tried 2 proposals of theirs, which gave no site under the lowest until then.", "left_out": "The energies have no zero-point or thermal part, and no spin–orbit coupling. The cell is neutral, and the surface has no defects but those named."}, "known_errors": ["Against 87 measured barriers on flat faces, mostly of metals, r²SCAN+rVV10's median error is 26% (0.08 eV), more often too high than too low, which misses our mark of 20%. Between cases that share an adatom or a substrate and differ by over 0.1 eV, it has the right order in 169 of 186 pairs, with a mean error of 47% of the mean difference. The measurements have errors too, and those of different laboratories sometimes differ severalfold. Only 9 of them aren't on metals (Ge(001), Si(001), TiO2(110), graphene), and there the median error is 31% (0.09 eV), or 26% in PBEsol.", "Against 26 measured adsorption energies of metal atoms, nearly all on metals, r²SCAN+rVV10's median error is 26% (0.53 eV; always guessing the measured median gives 15%), and it binds too strongly in 21. That misses our mark of 10%.", "A harder search from other starts, begun on another potential, was made for 19 random cases of this sort (4 slower ones, on the less symmetric faces above all, had not ended, and may do worse). It changed 1 of 18 barriers by over 0.03 eV (+0.12 eV), and 3 more had a value in only one of the searches. Rearranged structures are only met by chance, and it met one over 0.1 eV below the usual search's lowest in 4 of those cases. In one its lowest site was 0.1 eV (3%) lower.", "Thicker or wider slabs of this sort weren't tried with an adatom."], "meanings": "An adsorption energy is from the clean slab and the free atom, and is negative where the atom binds. A barrier for hopping is the highest saddle on the lowest route that was found from the adatom's lowest site to a copy of it, less that site's energy. A structure counts as rearranged, and not as a site, if an atom of the slab has left its place, or if the adatom lies over 2 Å below where it would touch the slab from above (by covalent radii). Hydrogen isn't counted in that height, and at a site the hydrogens may have turned, and one may have left its atom, by up to 4.2 Å.", "energies_eV": {"barrier for hopping, in the easiest direction": {"r²SCAN+rVV10": 0.078, "rev-vdW-DF2": 0.064, "RPBE": 0.051}, "adsorption energy": {"r²SCAN+rVV10": -2.562, "rev-vdW-DF2": -2.461, "RPBE": -1.904}}, "agreement_between_methods": ["The barrier for hopping spans 0.027 eV among these 3 methods, or 42% of their mean size.", "The adsorption energy spans 0.658 eV among these 3 methods, or 28% of their mean size.", "They agree on the sign of each energy that more than one of them gives."], "rates_per_second": {"about": "At 25, 100, 250 and 400 °C, for crossing one copy of that saddle from the site that its barrier counts from, by transition-state theory with no tunnelling or recrossing. Every method takes r²SCAN+rVV10's prefactors, which treat the adatom alone, on a held slab, as a quantum harmonic oscillator. The prefactors haven't been checked against measurements, and an error of 0.1 eV in a barrier changes a rate 49-fold at 25 °C and 5.6-fold at 400 °C.", "hopping, in the easiest direction": {"prefactor": "1.2e12, 1.2e12, 1.2e12, 1.2e12 (from vibrations of 1.1, 1.1 and 2.8 THz at the site, and 0.9 and 3.2 THz across the saddle)", "note": "The barrier is under 3 kT from 25 °C in rev-vdW-DF2 and RPBE, and from 100 °C in r²SCAN+rVV10. The motion is then no longer by separate hops, and the rate is only a scale.", "r²SCAN+rVV10": "5.5e10, 1.0e11, 2.0e11, 3.0e11", "rev-vdW-DF2": "9.5e10, 1.6e11, 2.8e11, 3.8e11", "RPBE": "1.6e11, 2.4e11, 3.7e11, 4.8e11", "fastest_over_slowest": "2.9, 2.3, 1.8, 1.6"}}, "routes_in_r²SCAN+rVV10": {"barrier for hopping, in the easiest direction": "Routes of this height span the whole plane. On the corrected potential one of them has 1 move, of 2.7 Å, and advances by (1.4, -2.3) Å."}, "sites_and_saddles_in_r²SCAN+rVV10": {"lowest site": {"nearest_neighbours_A": "3 H at 2.36, 1 Ru at 3.16, 2 Ru at 3.17", "height_over_the_clean_slab's_outermost_atom_A": 1.72, "most_displaced_atom_of_the_slab": "H, by 0.04 Å", "adatom's_Bader_charge_e": 0.55, "adatom's_Hirshfeld_moment_muB": 0.0, "change_in_the_work_function_eV": -0.45, "atoms_around_the_adatom_A": "In 0.00 0.00 0.00; H 0.00 -1.59 -1.74; H 1.38 0.80 -1.74; H -1.39 0.80 -1.74; Ru 1.36 -0.78 -2.75; Ru -1.37 -0.78 -2.75; Ru -0.01 1.58 -2.75; H 2.68 -1.54 -1.71; H -2.69 -1.54 -1.71; H 0.00 3.10 -1.71; Ru -0.01 -3.13 -2.76; Ru 2.71 1.57 -2.76; Ru -2.72 1.57 -2.76"}, "saddle of the hop": {"energy_over_the_lowest_site_eV": 0.078, "nearest_neighbours_A": "1 H at 2.35, 1 H at 2.36, 1 H at 2.61, 1 Ru at 2.86", "height_over_the_clean_slab's_outermost_atom_A": 1.83, "most_displaced_atom_of_the_slab": "H, by 0.04 Å", "adatom's_Bader_charge_e": 0.57, "adatom's_Hirshfeld_moment_muB": 0.0, "change_in_the_work_function_eV": -0.59, "adatom's_rough_share_of_the_motion_along_the_path": 0.99, "atoms_around_the_adatom_A": "In 0.00 0.00 0.00; H 1.09 -0.96 -1.85; H -0.29 1.43 -1.85; H -1.63 -0.94 -1.82; Ru -0.29 -0.16 -2.84; H 2.41 1.39 -1.81; Ru 2.43 -0.16 -2.86; Ru 1.07 2.19 -2.86; H -0.28 -3.28 -1.82; H -2.98 1.40 -1.82; Ru 1.07 -2.51 -2.86; Ru -1.65 2.19 -2.86; Ru -1.64 -2.51 -2.86; Ru -2.99 -0.16 -2.86"}}, "clean_surface": {"work_function_eV": {"r²SCAN+rVV10": 5.06, "rev-vdW-DF2": 5.17, "RPBE": 4.83}, "top_layer's_d_band_centre_from_the_Fermi_level_eV": {"r²SCAN+rVV10": {"Ru": -1.83}}}, "free_atom": {"moment_muB": {"r²SCAN+rVV10": 1.0, "rev-vdW-DF2": 1.0, "RPBE": 1.0}}, "run_times": ["r²SCAN+rVV10 relaxation of a clean slab (80 atoms): 441 s on 16 vCPUs (AMD EPYC).", "search for sites and paths on the learned potential PET-MAD-S v1.6.0 (81 atoms): 131 s on 8 vCPUs (AMD EPYC).", "r²SCAN+rVV10 single points that steer the search in the DFT code, 4 runs (81 atoms): 47 to 452 s each on 16 vCPUs (AMD EPYC, Intel Xeon).", "search for sites and paths on the learned potential PET-MAD-S v1.6.0, corrected to the DFT points so far, 3 runs (81 atoms): 120 to 250 s each on 8 vCPUs (AMD EPYC).", "r²SCAN+rVV10 points that settle a minimum, and its search for lower states, in the DFT code, 4 runs (81 atoms): 679 to 1,604 s each on 16 vCPUs (AMD EPYC, Intel Xeon).", "r²SCAN+rVV10 points that settle a saddle, and its search for lower states, in the DFT code (81 atoms): 851 s on 16 vCPUs (AMD EPYC).", "search for sites between the caps, on the learned potential PET-MAD-S v1.6.0 (81 atoms): 50 s on 16 vCPUs (AMD EPYC).", "search for sites between the caps, on the learned potential PET-OMat-S v1.0.0 (81 atoms): 28 s on 16 vCPUs (AMD EPYC).", "r²SCAN+rVV10 single point of a clean slab, with the search for lower states, in the DFT code (80 atoms): 426 s on 16 vCPUs (AMD EPYC).", "r²SCAN+rVV10 states of a free atom in the DFT code (1 atoms): 201 s on 8 vCPUs (AMD EPYC).", "r²SCAN+rVV10 single points for the adatom's vibrations in the DFT code, 2 runs (81 atoms): 369 to 469 s each on 16 vCPUs (AMD EPYC 9755, Intel Xeon 6975P-C).", "rev-vdW-DF2 relaxation of a clean slab, 2 runs (80 atoms): 35 to 281 s each on 16 vCPUs (AMD EPYC).", "rev-vdW-DF2 single point of a clean slab, with the search for lower states, in the DFT code (80 atoms): 289 s on 16 vCPUs (AMD EPYC).", "rev-vdW-DF2 states of a free atom in the DFT code (1 atoms): 142 s on 8 vCPUs (AMD EPYC).", "rev-vdW-DF2 points that settle a minimum, and its search for lower states, in the DFT code, 2 runs (81 atoms): 248 to 425 s each on 16 vCPUs (AMD EPYC).", "rev-vdW-DF2 points that settle a saddle, and its search for lower states, in the DFT code (81 atoms): 707 s on 16 vCPUs (Intel Xeon).", "RPBE relaxation of a clean slab, 2 runs (80 atoms): 30 to 266 s each on 16 vCPUs (AMD EPYC).", "RPBE single point of a clean slab, with the search for lower states, in the DFT code (80 atoms): 233 s on 16 vCPUs (AMD EPYC).", "RPBE states of a free atom in the DFT code (1 atoms): 85 s on 8 vCPUs (Intel Xeon).", "RPBE points that settle a minimum, and its search for lower states, in the DFT code, 2 runs (81 atoms): 308 to 567 s each on 16 vCPUs (Intel Xeon).", "RPBE points that settle a saddle, and its search for lower states, in the DFT code (81 atoms): 456 s on 16 vCPUs (Intel Xeon)."]}